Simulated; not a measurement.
{"formula": "La6FeNiIn2", "space_group": "I4mm", "property": "Bader charges", "method": {"name": "r²SCAN, with Bader's analysis of the density", "program": "our DFT code", "known_error": "In our tests on over 100 crystals, our DFT code's and VASP's mean charges of an element differed by 0.01 e in the median, and by about 0.3 e at most, in perchlorates, where our DFT code's match a calculation with all the electrons."}, "notes": ["Sites are numbered by element in the order of the structure's list, and are given only where an element's atoms differ by 0.05 e or more.", "A Bader charge is not an oxidation state: in a salt it's usually smaller, and in an alloy it also counts how the atoms share the space.", "Our own script averages the atoms' charges, and gives any maximum of the density on a bond between two like atoms of a non-metal or metalloid to those atoms.", "Electrons between the atoms, as in an electride, count as an atom's unless the density has a maximum there.", "The remaining notes are on the crystal's structure and ground state.", "r²SCAN puts the magnetic metals Cr, Fe and Co too low in energy beside many of their compounds, so one that has been made can seem unstable, most of all where that element is among its competing phases."], "structure": {"cell": {"a": 7.527, "c": 10.649}, "sites": [["La", "2a", 0, 0, 0], ["La", "2a", 0, 0, 0.4847], ["La", "8c", 0.2474, 0.2474, 0.2397], ["Fe", "2a", 0, 0, 0.2186], ["Ni", "2a", 0, 0, 0.7421], ["In", "4b", 0, 0.5, 0.4876]], "relaxed_in": "r²SCAN", "starting_structure": "a calculated one from the Alexandria database"}, "values": {"mean_charges_e": {"La": 1.02, "Fe": -1.15, "Ni": -1.27, "In": -1.84}, "charges_of_unlike_sites_e": {"La1": 0.94, "La2": 1.07, "La3": 1.02}, "mean_basin_volumes_Å3": {"La": 27.1, "Fe": 18.7, "Ni": 20.8, "In": 49.7}}, "ground_state": {"method": "r²SCAN", "program": "our DFT code", "energy_above_hull_meV_per_atom": 124, "magnetic_order": "none"}, "run_times": {"this_property": ["Our DFT code, r²SCAN single point with Bader charges (10 atoms, 7×7×7 k-mesh): 51 s on 4 vCPUs (AMD EPYC)."]}}